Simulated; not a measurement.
{"formula": "Pt2MnSi", "space_group": "Cmcm", "property": "plasma frequency and Fermi velocity", "method": {"name": "r²SCAN", "program": "The DFT code and BoltzTraP2 26.3.1", "known_error": "In our tests on 28 metals, its plasma frequencies missed the measured ones by 13% in the median and were mostly too high, most of all in the magnets Fe and FeSn, at 1.7 and 2.6 times the measured."}, "notes": ["BoltzTraP2 interpolated the bands from 306 irreducible k-points. The sums over the Fermi surface are at 300 K, without spin–orbit coupling. The plasma frequency is Drude's, unscreened. All electrons are taken to have one mean free path λ, which isn't calculated. Correlations that make electrons heavier are left out.", "These are the figures of the magnetic order that is given, and can change much with that order.", "The remaining notes are on the crystal's structure and ground state.", "r²SCAN can give a metal moments that are too large, or that the real one lacks, and can choose the wrong order."], "caution": "The crystal's structure or ground state is in some doubt; see the notes after the results.", "structure": {"cell": {"a": 3.401, "b": 10.107, "c": 6.941}, "sites": [["Pt", "8f", 0, 0.1341, 0.0421], ["Mn", "4c", 0, 0.4662, 0.25], ["Si", "4c", 0, 0.7389, 0.25]], "relaxed_in": "r²SCAN", "starting_structure": "a calculated one from the Alexandria database"}, "values": {"plasma_frequency_eV": 4.73, "rms_fermi_velocity_1e5_m_per_s": 7.54, "resistivity_times_mean_free_path_1e-16_ohm_m2": 17.4, "lowest_plasma_frequency_eV": 3.82, "highest_plasma_frequency_eV": 5.7, "resistivity_times_mean_free_path_along_best_axis_1e-16_ohm_m2": 11.8, "resistivity_times_mean_free_path_along_worst_axis_1e-16_ohm_m2": 25.1, "spin_polarisation_of_current_percent": 38}, "ground_state": {"method": "r²SCAN", "program": "dft", "energy_above_hull_meV_per_atom": 2, "magnetic_order": "ferromagnetic", "kind_of_order_is_decided_in_this_method": false}, "notes_on_the_results": {"notes": ["The plasma frequency is 5.70 eV along a, 4.47 along c and 3.82 along b, with a root mean square of 4.73.", "The resistivity times λ is 11.8 × 10⁻¹⁶ Ω m² along a, 20.6 along c and 25.1 along b, with a harmonic mean of 17.4.", "The mean plasma frequency is 3.92 eV for the majority spin and 2.64 eV for the minority spin, which add in squares. In these sums the two spins have 0.14 and 0.08 states per eV and atom, with root-mean-square velocities of 7.90 and 6.88 × 10⁵ m/s. With one relaxation time, the current's spin polarisation is 38%, in favour of the majority spin.", "The remaining notes are on the crystal's structure and ground state.", "The magnetic order is undecided, since the lowest states are too close to rank with confidence."]}, "run_times": {"this_property": ["r²SCAN single point with band energies, 3 runs (8 atoms, 800 k-points, spin-polarised): from 17 s (bands at 320 k-points) to 22 s (bands at 306 k-points) on 16 vCPUs (AMD EPYC), summing to 59 s.", "BoltzTraP2, band interpolation and Boltzmann transport, 2 runs (8 atoms, 10 bands): 20 s (306 irreducible k-points) and 22 s (120 irreducible k-points) on 4 vCPUs (AMD EPYC).", "Together these used 19 vCPU-minutes."]}}